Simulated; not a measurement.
{"formula": "Sr2CuF6", "space_group": "Pba2", "property": "magnetic ground state among collinear orders", "method": {"name": "r²SCAN", "program": "dft", "known_error": "On insulators without a U in our tests, it told rightly whether a magnet has a net moment or is an antiferromagnet in 124 of 135, missed measured ordered moments by 0.4 μB on average, and gave an order to 9 of 22 that really have none. Its competing phases and elements may have used any of our builds. Put on one zero, their energies agreed within 0.13 meV per atom in nine of ten, but about one magnetic run in fifty ended in another state."}, "notes": ["The moments are spins alone, and a site's is that within a sphere whose radius is about 0.4 of its atom's shortest bond.", "A label such as Cu1 counts that element's sites, in the structure's order."], "caution": "Some of these results are doubtful; see the notes after them.", "values": {"magnetic_order": "ferromagnetic", "kind_of_order_is_decided_in_this_method": false, "net_moment_μB_per_formula_unit": 1.0, "magnetisation_T": 0.086, "site_moments_μB": {"Cu1": 0.78, "Cu2": 0.76, "F4": 0.06, "F3": 0.06, "F2": 0.05, "F1": 0.05}, "list_of_orders_from_another_structure_or_filling": [{"order": "spins opposed in none of the Cu–Cu pairs at 4.05 Å, none at 5.72 Å and half at 8.68 Å", "energy_meV_per_magnetic_atom": -84}, {"order": "spins opposed in half of the Cu–Cu pairs at 4.05 Å, half at 5.72 Å and 1/4 at 8.68 Å", "energy_meV_per_magnetic_atom": -84}, {"order": "spins opposed in half of the Cu–Cu pairs at 4.05 Å, half at 5.72 Å and 3/4 at 8.68 Å", "energy_meV_per_magnetic_atom": -84}, {"order": "spins opposed in half of the Cu–Cu pairs at 4.05 Å, none at 5.72 Å and half at 8.68 Å", "energy_meV_per_magnetic_atom": -84}, {"order": "spins opposed in all of the Cu–Cu pairs at 4.05 Å, none at 5.72 Å and half at 8.68 Å", "energy_meV_per_magnetic_atom": -83}, {"order": "parallel spins", "energy_meV_per_magnetic_atom": 0}]}, "structure": {"cell": {"a": 5.654, "b": 5.812, "c": 16.415}, "sites": [["Sr", "2a", 0, 0, 0], ["Sr", "2a", 0, 0, 0.3224], ["Sr", "2b", 0, 0.5, 0.4985], ["Sr", "2b", 0, 0.5, 0.8239], ["Cu", "2a", 0, 0, 0.6612], ["Cu", "2b", 0, 0.5, 0.1612], ["F", "4c", 0.1506, 0.187, 0.5812], ["F", "4c", 0.1512, 0.8135, 0.7413], ["F", "4c", 0.1651, 0.3324, 0.2416], ["F", "4c", 0.1656, 0.3327, 0.0808], ["F", "4c", 0.2426, 0.7485, 0.4105], ["F", "4c", 0.2489, 0.2444, 0.9119]], "relaxed_in": "r²SCAN", "starting_structure": "a calculated one from the Alexandria database"}, "ground_state": {"method": "r²SCAN", "program": "dft", "energy_above_hull_meV_per_atom": 40}, "notes_on_the_results": {"notes": ["By their coarse meshes of k-points, the list's energies can be several meV off.", "The crystal's relaxation began in space group P-4b2 with 36 atoms in the primitive cell, and didn't keep that symmetry.", "Another structure of this formula, a measured one (COD 1534087) in space group Cmce, lies 38 meV per atom below the crystal.", "The magnetic order is undecided, since the lowest states are too close to rank with confidence. One of them has opposed spins and no net moment, and the values are for another.", "This is the lowest state found from 16 collinear starts. The list's distances and energies, per Cu, are from rougher runs with fewer k-points, on the structure to which parallel spins first relaxed. With the two compared states relaxed and with the full k-points, the best other state lies within 0.1 meV per Cu of it. The list leaves out further states, from −83 up. In the list, the state at 0 is a metal.", "Parallel spins gain 138 meV per Cu on leaving the crystal's symmetry, under which the electrons share a degenerate level's orbitals equally. That comes from filling some of those orbitals rather than others, together with the distortion, and mostly from the filling if the atoms hardly move.", "The list is from before parallel spins gained 138 meV per Cu, so its differences hold much of that gain, and aren't couplings of the spins.", "Without a U, the gap in r²SCAN of a compound with moments on an open d shell can be several times too narrow."]}}